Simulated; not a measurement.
{"formula": "ZnSeO3", "space_group": "Pnma", "property": "point defect", "of": {"defect": "In on Zn's site"}, "method": {"name": "HSE06 supercell at one k-point, with the atoms held where r²SCAN left them after a search in PBEsol, and corrected for its size", "program": "VASP 6.6.1, with our DFT code for the band gap and the permittivities, and pydefect 0.10.1 for the correction"}, "notes": ["Charges from +1 to −1 were calculated, in a supercell of 80 atoms whose images lie 10.1 Å apart. There, at one mean-value k-point, away from Γ, VASP relaxed eleven defect structures with PBEsol, and then, with r²SCAN, the best at each charge that the defect held. A relaxation stops, often at its first step in the second functional, once it is predicted to gain under 4 meV more in the first or 8 meV in the second, and that gain is counted. One that runs out of steps may have up to 50 meV left. The size correction (after Kumagai and Oba) uses a static permittivity of 10 to 21 by axis.", "Only the nearest neighbours are listed, so longer bonds may be left out.", "The remaining notes are on the crystal's structure and ground state.", "A real form can lie above another if it is made at high pressure or temperature. DFT can also misrank two forms, as r²SCAN puts rutile above anatase, and hcp Co above bcc.", "The gap in r²SCAN is typically 20 to 30% too narrow, by our tests."], "caution": "Some of these results are doubtful; see the notes after them.", "values": {"host_band_gap_eV": 5.18, "stable_charges": null, "transition_levels": [{"charges": "+1/-1", "above_valence_band_eV": null, "below_conduction_band_eV": null}]}, "structure": {"cell": {"a": 5.929, "b": 7.661, "c": 5.046}, "sites": [["Zn", "4a", 0, 0, 0], ["Se", "4c", 0.0271, 0.25, 0.484], ["O", "4c", 0.0743, 0.25, 0.8203], ["O", "8d", 0.1878, 0.0777, 0.3679]], "relaxed_in": "r²SCAN", "starting_structure": "a calculated one from the Materials Project"}, "ground_state": {"method": "r²SCAN", "program": "our DFT code", "energy_above_hull_meV_per_atom": 44, "magnetic_order": "none"}, "notes_on_the_results": {"notes": ["VASP then ran HSE06 on three of the defect's structures and on the perfect cell, with the atoms held. Those are the states that were stable in r²SCAN or might become so, and the hybrid hasn't tested any other charge. The valence-band top is the perfect cell's highest level, moved by r²SCAN's step from its k-point to the true top, and the gap of 5.2 eV is HSE06's by our DFT code.", "The study in r²SCAN has these doubts. At a charge of −1, but for the move of the conduction-band bottom to HSE06's, electrons are bound hardly more deeply than in the perfect crystal, if at all, and may lie on the host. So that charge isn't counted. Whether a charge more negative than +1 is stable isn't known, since that turns on an energy that this method can't give. The hybrid ran only on its structures, so a level beside a charge of −1 isn't settled here either.", "As the Fermi level rises through the gap, the defect's charge seems to go from +1 to −1. (+1/−1) isn't settled, and came out 4.08 eV above the valence-band top and 1.10 eV below the conduction-band bottom. It takes more than one electron at once (negative U), and there the charge 0 lies 0.18 eV higher.", "Counting from the valence-band top, the study from r²SCAN's energies, in the same gap, has (+1/−1) at 3.99 eV. Not all of that study's levels are settled.", "At a charge of +1, it has 6 O at 2.14 to 2.23 Å, where Zn had 6 O at 2.06 to 2.25 Å. At a charge of −1, it has 6 O at 2.41 to 2.65 Å and 1 Se at 2.91 Å, where Zn had 6 O at 2.06 to 2.25 Å and 1 Se at 3.11 Å.", "HSE06 often makes so wide a gap too narrow, by a few tenths of an eV or, in the widest, by over 2 eV, so levels may lie further from one edge or both than is given, and one just inside the true gap may be missed.", "The remaining notes are on the crystal's structure and ground state.", "The crystal lies 44 meV per atom above another structure of this formula, a measured one (COD 9017370) in space group Pbca."], "on_the_method": {"known_error": "Twenty donors' levels were 0.13 eV from measured ones on average, but the eight deeper than 0.1 eV were 0.3 off and the worst 1.2."}}, "run_times": {"this_property": ["Our DFT code, r²SCAN single point (20 atoms, 54 k-points): 9 s on 4 vCPUs (Intel Xeon 6975P-C).", "Our DFT code, HSE06 single point with band energies (20 atoms, 24 k-points, bands at 3 k-points): 77 s on 16 vCPUs (Intel Xeon).", "Our DFT code, r²SCAN single point with band energies (20 atoms, 96 k-points, bands at 4 k-points): 12 s on 4 vCPUs (Intel Xeon).", "Our DFT code, r²SCAN DFPT Γ-point phonons, permittivity and Born charges with their ground state (20 atoms, 54 k-points, further k-points of its own for the field's response): 56 s on 16 vCPUs (AMD EPYC).", "pydefect, finite-size charge corrections, 12 runs: 2 to 3 s each on 4 vCPUs (AMD EPYC), summing to 26 s.", "Its runs, timed or not, include those on the perfect crystal, and the semilocal search for the defect's structures."]}}